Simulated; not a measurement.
{"formula": "Ti2FeNi", "space_group": "Fm-3m", "property": "plasma frequency and Fermi velocity", "method": {"name": "r²SCAN", "program": "The DFT code and BoltzTraP2 26.3.1", "known_error": "In our tests on 28 metals, its plasma frequencies missed the measured ones by 13% in the median and were mostly too high, most of all in the magnets Fe and FeSn, at 1.7 and 2.6 times the measured."}, "notes": ["BoltzTraP2 interpolated the bands from 328 irreducible k-points. The sums over the Fermi surface are at 300 K, without spin–orbit coupling. The plasma frequency is Drude's, unscreened. All electrons are taken to have one mean free path λ, which isn't calculated. Correlations that make electrons heavier are left out.", "These are the figures of the magnetic order that is given, and can change much with that order.", "The remaining notes are on the crystal's structure and ground state.", "r²SCAN puts the magnetic metals Cr, Fe and Co too low in energy beside many of their compounds, so one that has been made can seem unstable, most of all where that element is among its competing phases.", "r²SCAN can give a metal moments that are too large, or that the real one lacks, and can choose the wrong order."], "structure": {"cell": {"a": 5.977}, "sites": [["Ti", "8c", 0.25, 0.25, 0.25], ["Fe", "4a", 0, 0, 0], ["Ni", "4b", 0.5, 0.5, 0.5]], "relaxed_in": "r²SCAN", "starting_structure": "a calculated one from the Alexandria database"}, "values": {"plasma_frequency_eV": 4.44, "rms_fermi_velocity_1e5_m_per_s": 3.01, "resistivity_times_mean_free_path_1e-16_ohm_m2": 8.31, "spin_polarisation_of_current_percent": 32}, "ground_state": {"method": "r²SCAN", "program": "dft", "energy_above_hull_meV_per_atom": 49, "magnetic_order": "ferromagnetic"}, "notes_on_the_results": {"notes": ["The mean plasma frequency is 3.61 eV for the majority spin and 2.58 eV for the minority spin, which add in squares. In these sums the two spins have 0.43 and 0.68 states per eV and atom, with root-mean-square velocities of 3.92 and 2.24 × 10⁵ m/s. With one relaxation time, the current's spin polarisation is 32%, in favour of the majority spin."]}, "run_times": {"this_property": ["r²SCAN single point with band energies, 5 runs (4 atoms, 16×16×16 k-mesh, spin-polarised): from 17 s (bands at 56 k-points) to 28 s (bands at 320 k-points) on 4 vCPUs, summing to 1.8 min.", "BoltzTraP2, band interpolation and Boltzmann transport, 3 runs (4 atoms): from 8 s (7 bands, 56 irreducible k-points) to 12 s (8 bands, 328 irreducible k-points) on 4 vCPUs (AMD EPYC), summing to 30 s.", "Together these used 9.2 vCPU-minutes."]}}